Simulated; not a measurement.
{"formula": "YW4O12", "space_group": "Fmmm", "property": "orbital make-up of the electronic states", "method": {"name": "r²SCAN+U (U = 3 eV on W), with Löwdin's projections of the states", "program": "our DFT code", "known_error": "In our tests on eleven compounds of Cr to Ni, VASP's U, which acts on other orbitals than our DFT code's, gave the d states 1 to 9 points more of the valence edge, in one made the lowest empty state another band's, and moved the d states' centre up by up to 0.4 eV and the anion's p down by up to 0.6 in the five where those were compared, while another choice of orbitals often changes a share by 10 to 60% of itself."}, "notes": ["Our DFT code projects the states on free atoms' orbitals, made orthogonal by Löwdin's method, and our own script averages over energy, so counts and shares are approximate.", "A shell's centre is the mean energy of the middle 80% of its filled states, over all its element's atoms, and its marks are the means around their 10% and 90% points. Its count includes its share of the bonds, so a formally empty shell has one too.", "What a shell has below the lowest energy that is counted, as in the 2s bands of N, O and F, is left out, so its count can be short.", "Energies are from the Fermi level, and states are counted down to −12 eV. A shell may have gaps between its marks, so its centre is a mean and needn't be a level. Weight in a distant band can pull a mark far out, and the centre too.", "The U lowers the filled states of the shell that it acts on and raises the empty ones, so these figures depend on its size.", "Densities of states are of both spins, and are converged to about 5%, except beside narrow peaks and in dips. Those at the Fermi level are averaged over about 0.1 eV, so beside a steep edge they take in its tail.", "The rest of the states lies in shells that aren't named, such as most elements' outer s, or in no orbital, as between the atoms. Most metals' empty p shells aren't projected on, so their neighbours' counts and shares take in part of that weight.", "The d shell of Y is wide enough to take in part of the neighbours' states, so its weight in the filled states and at the Fermi level can be too high.", "These states are calculated without spin–orbit coupling, which would split W 5d.", "The remaining notes are on the crystal's structure and ground state.", "The magnetic orders were compared without spin–orbit coupling, which is strong on W, and can change which is lowest.", "r²SCAN+U can choose the wrong magnetic order, or give one to a crystal that really has none.", "A U can give moments to a compound with one d electron that really has none, as it does the metal SrVO₃, and VO₂, whose ions really pair.", "With a U, an order of the d orbitals can distort a crystal far more than it really does."], "caution": "The crystal's structure or ground state is in some doubt; see the notes after the results.", "structure": {"cell": {"a": 7.446, "b": 10.74, "c": 11.007}, "sites": [["Y", "4a", 0, 0, 0], ["W", "8d", 0.25, 0, 0.25], ["W", "8e", 0.25, 0.25, 0], ["O", "8h", 0, 0.2889, 0], ["O", "8i", 0, 0, 0.2859], ["O", "32p", 0.1993, 0.1241, 0.1194]], "relaxed_in": "r²SCAN+U (U = 3 eV on W)", "starting_structure": "a calculated one from the Alexandria database"}, "values": {"filled_shells": {"Y 4d": {"electrons_per_atom": 1.1, "centre_eV": -5.86, "lower_mark_eV": -8.1, "upper_mark_eV": -3.5}, "W 5d": {"electrons_per_atom": 3.2, "centre_eV": -6.12, "lower_mark_eV": -8.7, "upper_mark_eV": -1.0}, "O 2p": {"electrons_per_atom": 4.9, "centre_eV": -5.34, "lower_mark_eV": -8.1, "upper_mark_eV": -3.3}}, "states_at_the_fermi_level_per_eV_per_atom": 0.11, "mean_states_per_eV_per_atom_in_ranges_from_the_fermi_level": {"−1.5 to 0 eV": 0.11, "−0.3 to 0 eV": 0.083, "0 to 0.3 eV": 0.13, "0 to 1.5 eV": 0.29}, "shares_at_the_fermi_level_percent": {"W 5d": 82, "O 2p": 16, "the rest": 1}, "states_at_the_fermi_level_per_eV_per_atom_of_its_element": {"Y 4d": 0.004, "W 5d": 0.38, "O 2p": 0.024}}, "ground_state": {"method": "r²SCAN+U", "program": "our DFT code", "energy_above_hull_meV_per_atom": 45, "magnetic_order": "antiferromagnetic"}, "notes_on_the_results": {"notes": ["Within 1.5 eV of the Fermi level the density of states, per eV and atom and averaged over about 0.1 eV, is highest (0.62) at the upper end of that range. Within 1.5 eV of the Fermi level it is lowest (0.053) at the lower end of that range.", "The remaining notes are on the crystal's structure and ground state.", "The crystal's relaxation began in space group I4/mmm with 17 atoms in the primitive cell, and didn't keep that symmetry.", "The electrons with a U may settle in several states, and this is the lowest that a search found in this cell.", "The crystal comes out as a metal with its U, which suits insulators: a U favours moments, and an order of charges or orbitals that would open a gap can be missed."]}, "run_times": {"this_property": ["Our DFT code, r²SCAN+U single point with density of states (34 atoms, 5×5×5 k-mesh, 9×9×9 k-mesh for the density of states, spin-polarised): 2.3 min on 16 vCPUs (AMD EPYC)."]}}